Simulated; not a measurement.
{"material": "amorphous SiO₂/largely crystalline HfO₂ with an oxide layer of 75% Nb and 25% Ga", "family": "dipole layers between amorphous silica and largely crystalline hafnia", "design": {"dopant": "Ga", "codopant": "Nb", "share": 75}, "added_cations_1e14_per_cm2": {"Ga": 1.81, "Nb": 5.44}, "method": "Learned potentials made this structure. NEP89 quenched the two films, and PET-MAD relaxed them, and then, with every mass set to 25 u, melted the middle of the stack at 5000 K, held it at 3200 K for 4.5 ps, cooled it to 1400 K in 9 ps and then to 100 K, and relaxed it. r²SCAN at 500 eV (PAW, Γ point, dipole correction) then relaxed it for up to 12 steps, towards 0.12 eV/Å. Atoms tagged 0 stayed where the potentials put them, and those tagged 2 moved as one body. The undoped stacks' and crystalline oxides' values were calculated beforehand in the DFT code, with the same PAW files. A threshold shift is the vacuum step of a blank, which is the same stack with a layer of HfO₂, less this stack's.", "check_against_measurements": "This method missed its check: for six elements, differences between mean shifts were 0.32 V off, where 0.25 was allowed and predicting no change gives 0.44. That supports a large change's direction, and not its size. The other quantities are unchecked. No measured shift was compared for Ga. No measured shift was compared for Nb.", "limits": "There is no silicon channel, gate metal or fixed charge, and the layer was put at the interface by hand. The potentials have no explicit long-range electrostatics. PET-MAD's energies favour large dipoles more than r²SCAN's do, so it probably exaggerates differences between layers. The slab's free faces can set its gap. The melt's height is fixed by an assumed volume for each oxide, which the added thickness mostly repeats.", "note": "This is one small glass. Its step scatters from glass to glass by 0.6 to 1.2 V, depending on the layer, so only the mean of many is a prediction. A state's shares are as the DFT code divides it among the atoms, and another division would give other shares.", "zero_of_the_shifts": "The blank only adds HfO₂ to HfO₂, which should shift nothing, yet its vacuum step lies 0.26 ± 0.05 V from that of the stack with no layer, for an unknown cause. So the zero of these shifts is unsure by about that much, and those from the blank were mostly more negative than the measured ones. This layer's mean shift is negative from the blank and positive from the stack with no layer, so the calculation doesn't show which way it moves a threshold.", "threshold_shift_of_all_cells_V": {"mean": -0.053, "standard_error": 0.064, "cells": 125, "mean_from_the_stack_with_no_layer": 0.201}, "r2SCAN": {"vacuum_step_hafnia_less_silica_eV": -1.687, "slab_gap_eV": 3.495, "highest_filled_state_shares": {"O": 0.96, "Si": 0.0, "Hf": 0.02, "Nb": 0.01, "Ga": 0.0}, "lowest_empty_state_shares": {"O": 0.33, "Si": 0.0, "Hf": 0.04, "Nb": 0.63, "Ga": 0.0}, "threshold_shift_V": 0.079, "largest_force_left_eV_per_angstrom": 0.11, "dopants": {"Ga": {"effective_coordination_number": 3.89, "oxygen_bond_angstrom": 1.855, "share_of_its_oxygens_on_Si": 0.25, "share_of_its_oxygens_on_Hf": 0.62}, "Nb": {"effective_coordination_number": 4.76, "oxygen_bond_angstrom": 1.923, "share_of_its_oxygens_on_Si": 0.19, "share_of_its_oxygens_on_Hf": 0.63}}, "Si_O_Si_bridges": 45, "oxygens_on_one_Si": 6, "O_O_bonds": 0}, "structure_from_the_learned_potentials": {"cell_angstrom": [10.5, 10.5, 30.0], "elements": "O O O Si O Si O Si O O O Si Si O Si O Si O O Si O O O Si Si O O O Si Si O Si O Si O Si O Si O Si O O Si O Si O O O O Si O O O O O O O O O O Si O Si O Si O O O O O Si O Hf Hf O Hf O O O O O O Hf O Hf Hf O Hf O Hf O O O O O Hf Hf Hf O O Hf O Hf O O O O Hf Hf O O O Hf O O O Hf O O Hf O O O Hf O O O O O O Hf O Hf O O O Hf O O Hf O O Hf O O O O Nb O O O Ga O O O O O O Nb O O Nb Nb Nb Nb O O O Ga O", "tags": "11101001101000111110100100000011100101010110010010110101001111001000111022211212212212111122111211121212112121212212112221222121211121221212122111111111111111111111111111", "positions_angstrom": [[2.545, 5.805, 10.167], [2.539, 9.172, 16.01], [4.739, 0.288, 10.077], [3.048, 6.274, 8.717], [5.618, 5.926, 10.132], [3.704, 4.766, 6.252], [3.866, 1.414, 7.762], [6.387, 8.007, 14.46], [6.761, 8.379, 12.926], [5.513, 8.206, 5.637], [6.612, 5.197, 12.305], [8.765, 9.824, 6.57], [5.03, 0.634, 8.579], [2.208, 0.648, 5.814], [3.601, 0.11, 11.183], [7.011, 8.965, 15.536], [5.665, 7.316, 9.27], [8.311, 7.073, 11.294], [8.339, 1.472, 10.098], [8.962, 6.721, 6.761], [4.424, 6.887, 12.297], [8.94, 5.704, 8.041], [10.147, 10.12, 5.726], [3.796, 8.177, 13.043], [7.987, 1.631, 8.557], [7.657, 6.452, 5.791], [0.04, 3.918, 9.198], [5.44, 9.821, 7.688], [5.764, 9.775, 6.081], [8.961, 4.293, 8.838], [3.567, 1.489, 12.018], [7.492, 8.478, 11.486], [1.106, 1.595, 9.052], [3.611, 1.467, 6.162], [2.461, 5.691, 5.649], [5.161, 5.609, 11.652], [8.666, 0.412, 7.76], [0.067, 5.64, 13.358], [1.766, 6.825, 7.896], [1.125, 10.488, 9.285], [6.324, 6.992, 7.835], [8.18, 4.565, 10.24], [2.422, 4.781, 11.41], [6.371, 1.542, 8.63], [6.106, 6.777, 6.229], [5.565, 3.153, 14.108], [8.414, 3.063, 7.908], [5.112, 5.533, 5.826], [2.292, 10.144, 10.347], [1.471, 6.856, 6.287], [8.372, 9.864, 11.601], [10.258, 9.984, 9.988], [4.819, 0.511, 5.486], [1.834, 3.372, 10.942], [8.879, 8.308, 7.166], [1.416, 5.525, 12.452], [3.632, 4.993, 7.873], [3.628, 3.132, 5.84], [4.134, 9.425, 12.117], [9.269, 5.043, 12.594], [9.34, 0.474, 10.864], [6.445, 8.426, 10.197], [1.202, 9.896, 6.232], [1.726, 8.403, 5.752], [8.084, 5.48, 11.582], [1.096, 9.805, 7.836], [4.09, 7.516, 8.916], [7.354, 10.024, 5.753], [4.251, 5.294, 15.13], [4.01, 4.47, 11.811], [0.628, 2.682, 10.159], [10.402, 6.494, 6.019], [4.117, 9.389, 24.08], [9.374, 9.384, 24.093], [5.264, 0.636, 24.514], [2.978, 9.378, 20.42], [1.693, 6.021, 18.845], [0.338, 2.384, 22.696], [2.277, 8.192, 13.484], [5.589, 5.888, 22.695], [5.26, 4.139, 24.51], [2.425, 3.451, 13.665], [4.113, 5.886, 24.08], [8.12, 2.384, 22.51], [5.769, 7.373, 19.015], [1.455, 0.636, 22.978], [6.877, 4.116, 20.86], [0.656, 4.156, 18.926], [7.06, 2.615, 18.764], [2.949, 6.072, 20.404], [0.341, 9.386, 22.697], [8.115, 5.888, 22.509], [1.575, 0.498, 20.876], [9.496, 4.083, 20.242], [4.349, 3.108, 19.33], [1.45, 7.635, 22.974], [3.279, 0.597, 16.312], [2.997, 2.164, 20.39], [0.969, 0.693, 17.027], [2.824, 0.641, 24.453], [0.518, 0.392, 19.064], [0.017, 7.631, 24.508], [8.302, 5.776, 20.42], [5.26, 7.637, 24.511], [6.868, 9.161, 18.66], [3.992, 0.506, 20.009], [8.078, 0.637, 24.471], [0.317, 7.583, 18.498], [4.114, 2.386, 24.082], [4.855, 7.523, 17.314], [2.863, 5.883, 22.491], [9.661, 2.929, 17.812], [1.451, 4.134, 22.975], [2.869, 9.397, 22.493], [1.736, 9.216, 18.822], [5.595, 9.389, 22.701], [8.157, 2.392, 20.381], [9.654, 7.076, 20.018], [2.82, 4.138, 24.449], [9.372, 2.382, 24.092], [0.335, 5.883, 22.692], [1.751, 7.65, 20.934], [8.075, 7.637, 24.466], [6.705, 4.137, 22.992], [0.017, 4.133, 24.51], [1.499, 2.271, 19.079], [2.867, 2.384, 22.492], [7.949, 4.295, 15.702], [2.821, 7.638, 24.443], [9.44, 0.886, 20.199], [8.11, 9.522, 20.258], [1.95, 4.212, 20.746], [9.369, 5.882, 24.091], [3.681, 0.536, 14.404], [8.074, 4.136, 24.466], [8.124, 9.394, 22.51], [2.343, 4.521, 15.422], [0.021, 0.633, 24.513], [4.255, 7.883, 20.249], [6.709, 0.638, 22.995], [4.705, 5.591, 19.553], [5.594, 2.386, 22.702], [6.704, 7.637, 22.992], [1.318, 3.985, 16.986], [3.342, 2.597, 15.794], [0.312, 4.826, 14.756], [9.916, 2.391, 15.159], [9.662, 4.134, 16.395], [7.085, 7.662, 20.806], [7.028, 0.633, 20.877], [10.496, 8.065, 16.579], [6.707, 10.03, 16.986], [2.136, 6.616, 15.696], [5.653, 4.236, 17.007], [0.036, 9.995, 14.616], [9.907, 5.548, 17.686], [9.671, 9.329, 18.914], [7.101, 5.793, 18.795], [6.024, 4.675, 15.199], [8.32, 0.467, 16.753], [5.04, 0.255, 16.953], [9.929, 0.766, 15.911], [3.849, 2.297, 13.758], [0.916, 8.298, 14.973], [5.863, 4.048, 18.855], [10.368, 1.722, 11.325], [4.694, 8.177, 14.468], [6.655, 6.442, 14.773], [3.631, 7.628, 16.042], [10.347, 7.172, 13.84]]}, "structure_after_r2SCAN": {"cell_angstrom": [10.5, 10.5, 30.0], "elements": "O O O Si O Si O Si O O O Si Si O Si O Si O O Si O O O Si Si O O O Si Si O Si O Si O Si O Si O Si O O Si O Si O O O O Si O O O O O O O O O O Si O Si O Si O O O O O Si O Hf Hf O Hf O O O O O O Hf O Hf Hf O Hf O Hf O O O O O Hf Hf Hf O O Hf O Hf O O O O Hf Hf O O O Hf O O O Hf O O Hf O O O Hf O O O O O O Hf O Hf O O O Hf O O Hf O O Hf O O O O Nb O O O Ga O O O O O O Nb O O Nb Nb Nb Nb O O O Ga O", "tags": "11101001101000111110100100000011100101010110010010110101001111001000111022211212212212111122111211121212112121212212112221222121211121221212122111111111111111111111111111", "positions_angstrom": [[2.554, 5.773, 10.163], [2.661, 8.931, 16.053], [4.733, 0.238, 10.067], [3.048, 6.274, 8.717], [5.631, 5.889, 10.108], [3.704, 4.766, 6.252], [3.866, 1.414, 7.762], [6.454, 7.855, 14.467], [6.811, 8.299, 12.949], [5.513, 8.206, 5.637], [6.662, 5.125, 12.28], [8.765, 9.824, 6.57], [5.03, 0.634, 8.579], [2.208, 0.648, 5.814], [3.619, 0.009, 11.189], [7.076, 8.776, 15.577], [5.669, 7.29, 9.275], [8.364, 7.023, 11.323], [8.328, 1.445, 10.098], [8.962, 6.721, 6.761], [4.469, 6.767, 12.317], [8.94, 5.704, 8.041], [10.147, 10.12, 5.726], [3.851, 8.057, 13.06], [7.987, 1.631, 8.557], [7.657, 6.452, 5.791], [0.04, 3.918, 9.198], [5.44, 9.821, 7.688], [5.764, 9.775, 6.081], [8.961, 4.293, 8.838], [3.621, 1.344, 12.092], [7.532, 8.424, 11.5], [1.087, 1.57, 9.036], [3.611, 1.467, 6.162], [2.461, 5.691, 5.649], [5.213, 5.522, 11.623], [8.666, 0.412, 7.76], [0.15, 5.467, 13.382], [1.766, 6.825, 7.896], [1.124, 10.468, 9.29], [6.324, 6.992, 7.835], [8.194, 4.539, 10.241], [2.484, 4.699, 11.371], [6.371, 1.542, 8.63], [6.106, 6.777, 6.229], [5.681, 3.003, 14.108], [8.414, 3.063, 7.908], [5.112, 5.533, 5.826], [2.284, 10.116, 10.359], [1.471, 6.856, 6.287], [8.384, 9.828, 11.611], [10.254, 9.966, 9.984], [4.819, 0.511, 5.486], [1.882, 3.297, 10.898], [8.879, 8.308, 7.166], [1.493, 5.378, 12.472], [3.632, 4.993, 7.873], [3.628, 3.132, 5.84], [4.137, 9.277, 12.074], [9.329, 4.951, 12.59], [9.336, 0.452, 10.86], [6.474, 8.372, 10.22], [1.202, 9.896, 6.232], [1.726, 8.403, 5.752], [8.141, 5.429, 11.595], [1.096, 9.805, 7.836], [4.09, 7.516, 8.916], [7.354, 10.024, 5.753], [4.352, 5.106, 15.243], [4.07, 4.376, 11.732], [0.63, 2.663, 10.14], [10.402, 6.494, 6.019], [4.245, 9.074, 24.139], [9.502, 9.069, 24.151], [5.392, 0.321, 24.573], [3.1, 9.084, 20.473], [1.846, 5.697, 18.882], [0.466, 2.069, 22.754], [2.342, 8.051, 13.532], [5.718, 5.573, 22.754], [5.388, 3.824, 24.568], [2.581, 3.299, 13.695], [4.241, 5.571, 24.138], [8.248, 2.07, 22.568], [5.884, 7.072, 19.038], [1.583, 0.321, 23.036], [6.969, 3.796, 20.911], [0.758, 3.849, 18.958], [7.117, 2.294, 18.807], [3.071, 5.766, 20.458], [0.469, 9.071, 22.756], [8.243, 5.573, 22.567], [1.666, 0.191, 20.924], [9.578, 3.748, 20.238], [4.401, 2.837, 19.341], [1.578, 7.32, 23.032], [3.412, 0.336, 16.337], [3.094, 1.878, 20.442], [1.061, 0.431, 17.091], [2.952, 0.326, 24.512], [0.627, 0.071, 19.111], [0.145, 7.316, 24.566], [8.394, 5.46, 20.471], [5.388, 7.322, 24.57], [6.988, 8.866, 18.707], [4.122, 0.229, 20.167], [8.206, 0.322, 24.53], [0.469, 7.262, 18.559], [4.242, 2.071, 24.141], [4.962, 7.225, 17.343], [2.991, 5.568, 22.549], [9.752, 2.677, 17.792], [1.579, 3.819, 23.034], [2.997, 9.082, 22.551], [1.875, 8.919, 18.865], [5.723, 9.074, 22.759], [8.226, 2.089, 20.421], [9.842, 6.622, 20.06], [2.948, 3.822, 24.507], [9.5, 2.067, 24.151], [0.463, 5.568, 22.751], [1.878, 7.345, 20.984], [8.203, 7.322, 24.524], [6.833, 3.822, 23.05], [0.145, 3.818, 24.568], [1.583, 1.972, 19.138], [2.995, 2.069, 22.55], [8.031, 4.12, 15.731], [2.949, 7.323, 24.502], [9.507, 0.603, 20.165], [8.198, 9.227, 20.314], [2.048, 3.911, 20.809], [9.497, 5.567, 24.15], [3.932, 0.307, 14.46], [8.202, 3.82, 24.524], [8.252, 9.079, 22.568], [2.424, 4.309, 15.455], [0.149, 0.318, 24.571], [4.367, 7.593, 20.257], [6.837, 0.322, 23.053], [4.852, 5.298, 19.651], [5.722, 2.072, 22.76], [6.832, 7.322, 23.051], [1.418, 3.718, 17.008], [3.428, 2.343, 15.808], [0.398, 4.592, 14.746], [9.983, 2.163, 15.181], [9.754, 3.913, 16.406], [7.221, 7.35, 20.847], [7.129, 0.329, 20.944], [10.633, 7.849, 16.66], [6.806, 9.79, 17.064], [2.217, 6.39, 15.713], [5.764, 4.003, 17.038], [0.114, 9.798, 14.702], [10.031, 5.31, 17.684], [9.818, 8.953, 19.077], [7.214, 5.486, 18.833], [6.13, 4.513, 15.218], [8.427, 0.214, 16.864], [5.128, -0.004, 17.084], [10.012, 0.567, 15.99], [3.98, 2.102, 13.828], [1.008, 8.114, 15.039], [5.95, 3.757, 18.874], [10.365, 1.705, 11.308], [4.766, 8.011, 14.483], [6.731, 6.28, 14.75], [3.742, 7.36, 16.054], [10.438, 6.977, 13.928]]}, "run_times": ["melt and quench of 2 cells with the learned potential PET-MAD, 64 runs (170 atoms): 2,083 to 6,668 s each on 4 vCPUs (AMD EPYC, Intel Xeon).", "r²SCAN relaxation, 128 runs (170 atoms): 102 to 1,479 s each on 16 vCPUs (AMD EPYC, Intel Xeon).", "HSE06 single point, 4 runs (170 atoms): 487 to 857 s each on 16 vCPUs (AMD EPYC, Intel Xeon)."]}